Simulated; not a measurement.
{"subject": "A step of wet etching: the Si–B bond of SiH₂(OH)–BH₃⁻, attacked in water by HF with H₃O⁺, with 3 further water molecules", "context": "The cluster is a free molecule that stands for one site of boron-doped silicon, with no lattice to hold it. The etchant is met in acidified HF. Clusters and etchants are crossed systematically, so this needn't be a workable etch, and one step's rate isn't a film's etch rate.", "cluster_smiles": "O[SiH2:1][BH3-:2]", "etchant_smiles": "[FH:3].[OH3+]", "numbered_atoms": "1 is the centre, 2 leaves it, and 3 or an atom like it attacks. Protons on N, O, S and halogens are free to move, so the names are of the starting forms.", "total_charge": 0, "method": {"search": "A learned potential (OrbMol-v2), with a correction for the solvent that we fitted to DFT, searched at random for the complexes, intermediates and saddles, with protons passing directly or by way of the other molecules. It kept only paths on which the named etchant breaks the named bond, though a water may bind the centre too, and which leave the cluster's other bonds whole. So an attack by another of the molecules, on another bond or on a capping group may be faster. Most of that search ran on a quicker network that we taught to copy the potential, which then refined the lowest. All structures are closed shells, so no path by way of radicals, or of the solid's own electrons and holes, was searched.", "structures_and_vibrations": "B3LYP-D4 in PySCF, in a C-PCM continuum of water with SMD's radii (but at least 2 Å for metals), then converged the lowest candidates, followed each saddle downhill to both its ends by relaxations in short steps, and gave the vibrations, by differences of its forces. Its basis is def2-SVP on H to F, and def2-TZVP on heavier atoms without the main groups' f functions, with diffuse functions on N, chalcogens and halogens. Every structure, vibration and energy here is from DFT or beyond. ", "energies": "Final energies are single points by PySCF, in the def2-TZVPD basis with density fitting, in SMD's continuum of water at 25 °C, with SMD18's radii for Br and I and at least 2 Å for each metal. Elements past Kr have def2's scalar-relativistic core potentials, and there is no other relativity, no spin–orbit coupling and no counterpoise correction. The second continuum is C-PCM, with 1.2 times the van der Waals radii (1.32 Å for H, and at least 2.4 Å for metals) and no surface tensions. The values in a vacuum are on the same structures. There most ions with two or more negative charges don't bind their last electrons, which only the basis holds in. CCSD(T) is a composite estimate of its basis limit in a vacuum, with ωB97M-V's solvation energy added: Hartree–Fock in quadruple zeta, MP2's correlation extrapolated from triple and quadruple zeta (both by PySCF), and Psi4's DLPNO-CCSD(T) less its local MP2 in triple zeta, with its normal cut-offs, but for a tight one on pairs and looser ones on triples. The bases are jun-cc-pV(n+d)Z for H, B to F and Al to Cl, cc-pwCVnZ for the d block, and aug-cc-pwCVnZ less its highest diffuse shell for the heavier p block, with core potentials from Cu on. The d block's outer cores and the heavier p block's d shells are correlated, and other cores are frozen. On 14 small reactions of ours, the local approximation was 0.014 eV (0.6% of their mean size) from canonical CCSD(T) on average, and at most 0.04 eV (3%), and bound every complex a little too weakly.", "charges_and_bond_orders": "Charges, Wiberg's bond orders (both in intrinsic atomic orbitals) and frontier levels are ωB97M-V's in SMD. Atoms are numbered by their lines in that point's own structure, and angles are in degrees.", "free_energies": "A free energy adds to each method's energy the zero-point and thermal terms of a rigid rotor and harmonic oscillator, with Grimme's free-rotor entropy for soft modes, at 1 mol/L. Each state is the lowest arrangement that was found for it, with no symmetry number or entropy of conformers, so values are for one bond. Changes of conformer and of hydrogen bonds, the moves of protons away from an intermediate's centre or within the reactants' and products' complexes, and a metal's uptake of water are all taken to be fast.", "barriers_and_rates": "The barrier is the largest rise in free energy along the path, from the separate reactants, their complex, or any intermediate that is reached before that rise's top. B3LYP-D4, with estimated thermal terms, judges which minima off the path are so reached. But where such a minimum seemed deep enough to raise the barrier, and its way in lay within about 30 kJ/mol of that top, ωB97M-V at 25 °C settles it for all methods. Every method's barrier is along the path that is lowest by ωB97M-V, which needn't be its own lowest. Rates are Eyring's, with no tunnelling or recrossing. The continuum is that of pure water at 25 °C at every temperature, which is a rough stand-in for a hot or concentrated bath, and its own entropy is counted in the energy. Bringing molecules together costs a gas's entropy here, so a barrier from the separate reactants probably grows too fast with temperature, by roughly 15 kJ/mol in 100 K, and these rates give no reliable activation energy."}, "known_errors": "These calculations missed their check against measurements, in every method. On 31 measured rates of molecules in water, ωB97M-V's barriers are 13 kJ/mol (17%) off on average, which is over a hundredfold in rate. It orders 49 of 53 clearly different pairs of molecules' rates rightly, but its differences are about as far off as the measured ones are large. Against 19 etch rates of Si, Ge and their compounds, each taken as one site's barrier, it's 27 kJ/mol (30%) off, and orders only 16 of 21 clear pairs rightly, so it doesn't predict selectivities. Its 22 activation energies are 30 kJ/mol (51%) too low on average. No molecule tested an oxidation, fluoride's attack on Si, or any bond of Si or Ge but Si–O, and nothing tested HfO₂, ZrO₂, a low-k film or any III–V compound but AlN. In our own tests, three new searches in place of the one, with an earlier and less thorough way of following them up, moved 102 barriers by 4 kJ/mol (6%) on average, 13 of them by over 10, and by at most 26. Converging and vibrating the structures again in a triple-zeta basis on every atom moved 21 smaller cases' barriers by 1.2 kJ/mol (1.4%) on average, and by at most 4. The forces leave out the grid's response. Adding it, on a finer grid, moved 34 structures' free energies by 0.3 kJ/mol on average (0.4% of a typical barrier), and by at most 3.", "separate_reactants": {"about": "The zero of every level is the cluster alone at 1 mol/L, and the etchant together with its waters at 1 mol/L, each in the continuum. That leaves out the coming together of HF and H₃O⁺ from a dilute bath, whose free energy is +21 kJ/mol by ωB97M-V at 1 mol/L, from three waters round each.", "cluster": {"centre": "Si2", "centre's_charge": 0.96, "centre's_neighbours": [{"atoms": "Si2–B1", "group": "BH₃, which leaves", "length_ang": 1.992, "bond_order": 1.02, "charge": -0.78}, {"atoms": "Si2–O3", "group": "OH", "length_ang": 1.71, "bond_order": 0.7, "charge": -0.94, "hydrogen_bonds_accepted": 0, "angle_from_the_leaving_atom": 115}, {"atoms": "Si2–H7", "group": "H", "length_ang": 1.504, "bond_order": 0.9, "charge": -0.21, "angle_from_the_leaving_atom": 117}, {"atoms": "Si2–H8", "group": "H", "length_ang": 1.509, "bond_order": 0.88, "charge": -0.23, "angle_from_the_leaving_atom": 115}], "highest_filled_eV": -8.628, "lowest_empty_eV": 1.025}, "etchant_with_its_waters": {"molecules": "HF + H₃O⁺ + 3 H₂O", "highest_filled_eV": -12.274, "imaginary_modes_counted_as_real_per_cm": ["30i"]}}, "mechanism": "direct: no adduct of the new group was found to lie on the path", "lowest_path_found": [{"point": "the reactants' complex", "molecules": "BSiH₇O + HF + 4 H₂O", "free_energy_at_25_C_kJ_per_mol": {"ωB97M-V": 6.6, "PBE0-D3(BJ)": 3.4, "r²SCAN-D4": 7.0, "LC-ωPBE-D3(BJ)": 8.2, "CCSD(T)": 5.0, "ωB97M-V in C-PCM": -10.2}, "energy_without_thermal_terms_by_ωB97M-V_kJ_per_mol": -51.1, "centre": "Si2", "centre's_charge": 0.93, "centre's_neighbours": [{"atoms": "Si2–B3", "group": "BH₃, which leaves", "length_ang": 1.981, "bond_order": 1.03, "charge": -0.76}, {"atoms": "Si2–O1", "group": "OH₂", "length_ang": 1.779, "bond_order": 0.57, "charge": -0.73, "hydrogen_bonds_accepted": 0, "angle_from_the_leaving_atom": 114}, {"atoms": "Si2–H10", "group": "H", "length_ang": 1.495, "bond_order": 0.93, "charge": -0.18, "angle_from_the_leaving_atom": 118}, {"atoms": "Si2–H11", "group": "H", "length_ang": 1.494, "bond_order": 0.93, "charge": -0.18, "angle_from_the_leaving_atom": 119}]}, {"point": "saddle 1", "what": "Between the two ends of its descents, H15 moves from F4 to B3.", "unstable_mode_per_cm": "376i", "that_mode_mostly_changes": ["F4–H15", "B3–H15"], "free_energy_at_25_C_kJ_per_mol": {"ωB97M-V": 65.2, "PBE0-D3(BJ)": 57.5, "r²SCAN-D4": 49.8, "LC-ωPBE-D3(BJ)": 64.2, "CCSD(T)": 65.1, "ωB97M-V in C-PCM": 51.2}, "energy_without_thermal_terms_by_ωB97M-V_kJ_per_mol": 0.3, "centre": "Si2", "centre's_charge": 0.98, "centre's_neighbours": [{"atoms": "Si2–B3", "group": "BH₃, which leaves", "length_ang": 1.999, "bond_order": 0.97, "charge": -0.59}, {"atoms": "Si2–O1", "group": "OH", "length_ang": 1.693, "bond_order": 0.71, "charge": -0.89, "hydrogen_bonds_accepted": 1, "angle_from_the_leaving_atom": 117}, {"atoms": "Si2–H10", "group": "H", "length_ang": 1.495, "bond_order": 0.89, "charge": -0.2, "angle_from_the_leaving_atom": 115}, {"atoms": "Si2–H11", "group": "H", "length_ang": 1.492, "bond_order": 0.91, "charge": -0.18, "angle_from_the_leaving_atom": 109}], "other_changing_bonds": [{"atoms": "B3–H15", "length_ang": 1.558, "bond_order": 0.3}, {"atoms": "F4–H15", "length_ang": 1.398, "bond_order": 0.21}]}, {"point": "intermediate 1", "what": "an intermediate with the bond whole", "molecules": "BSiH₇O + F⁻ + H₃O⁺ + 3 H₂O", "free_energy_at_25_C_kJ_per_mol": {"ωB97M-V": -11.4, "PBE0-D3(BJ)": -10.0, "r²SCAN-D4": -15.3, "LC-ωPBE-D3(BJ)": -10.6, "CCSD(T)": -14.2, "ωB97M-V in C-PCM": -25.8}, "energy_without_thermal_terms_by_ωB97M-V_kJ_per_mol": -70.6, "centre": "Si2", "centre's_charge": 1.24, "centre's_neighbours": [{"atoms": "Si2–B3", "group": "BH₄, which leaves", "length_ang": 2.22, "bond_order": 0.36, "charge": -0.36}, {"atoms": "Si2–O1", "group": "OH", "length_ang": 1.647, "bond_order": 0.77, "charge": -0.91, "hydrogen_bonds_accepted": 1, "angle_from_the_leaving_atom": 125}, {"atoms": "Si2–H10", "group": "H", "length_ang": 1.472, "bond_order": 0.9, "charge": -0.16, "angle_from_the_leaving_atom": 102}, {"atoms": "Si2–H11", "group": "H", "length_ang": 1.468, "bond_order": 0.91, "charge": -0.15, "angle_from_the_leaving_atom": 98}]}, {"point": "saddle 2", "what": "Between the two ends of its descents, Si2–F4 forms, Si2–B3 breaks, H16 moves from F4 to O5 and H17 moves from O5 to O6.", "unstable_mode_per_cm": "183i", "that_mode_mostly_changes": ["Si2–F4", "O5–H16", "F4–H16"], "free_energy_at_25_C_kJ_per_mol": {"ωB97M-V": -5.2, "PBE0-D3(BJ)": 5.6, "r²SCAN-D4": -1.5, "LC-ωPBE-D3(BJ)": 4.7, "CCSD(T)": -8.1, "ωB97M-V in C-PCM": -23.1}, "energy_without_thermal_terms_by_ωB97M-V_kJ_per_mol": -59.5, "centre": "Si2", "centre's_charge": 1.26, "centre's_neighbours": [{"atoms": "Si2–B3", "group": "BH₄, which leaves", "length_ang": 2.456, "bond_order": 0.25, "charge": -0.34}, {"atoms": "Si2–O1", "group": "OH", "length_ang": 1.642, "bond_order": 0.78, "charge": -0.9, "hydrogen_bonds_accepted": 1, "angle_from_the_leaving_atom": 120}, {"atoms": "Si2–F4", "group": "FH", "length_ang": 2.301, "bond_order": 0.17, "charge": -0.56, "hydrogen_bonds_accepted": 0, "angle_from_the_leaving_atom": 152}, {"atoms": "Si2–H10", "group": "H", "length_ang": 1.463, "bond_order": 0.89, "charge": -0.17, "angle_from_the_leaving_atom": 87}, {"atoms": "Si2–H11", "group": "H", "length_ang": 1.461, "bond_order": 0.91, "charge": -0.15, "angle_from_the_leaving_atom": 91}], "other_changing_bonds": [{"atoms": "F4–H16", "length_ang": 1.091, "bond_order": 0.46}, {"atoms": "O5–H16", "length_ang": 1.271, "bond_order": 0.36}]}, {"point": "the products' complex", "molecules": "SiH₃OF + BH₄⁻ + H₃O⁺ + 3 H₂O", "free_energy_at_25_C_kJ_per_mol": {"ωB97M-V": -102.0, "PBE0-D3(BJ)": -87.9, "r²SCAN-D4": -99.2, "LC-ωPBE-D3(BJ)": -87.3, "CCSD(T)": -105.7, "ωB97M-V in C-PCM": -111.7}, "energy_without_thermal_terms_by_ωB97M-V_kJ_per_mol": -165.1, "centre": "Si2", "centre's_charge": 1.44, "centre's_neighbours": [{"atoms": "Si2–B3", "group": "BH₄, which leaves", "length_ang": 4.043, "bond_order": 0, "charge": -0.56}, {"atoms": "Si2–O1", "group": "OH", "length_ang": 1.635, "bond_order": 0.79, "charge": -0.87, "hydrogen_bonds_accepted": 1}, {"atoms": "Si2–F4", "group": "F", "length_ang": 1.632, "bond_order": 0.6, "charge": -0.59, "hydrogen_bonds_accepted": 1}, {"atoms": "Si2–H10", "group": "H", "length_ang": 1.471, "bond_order": 0.9, "charge": -0.18}, {"atoms": "Si2–H11", "group": "H", "length_ang": 1.472, "bond_order": 0.89, "charge": -0.19}]}], "barrier": {"at_25_C_kJ_per_mol": {"ωB97M-V": 65.2, "PBE0-D3(BJ)": 57.5, "r²SCAN-D4": 49.8, "LC-ωPBE-D3(BJ)": 64.2, "CCSD(T)": 65.1, "ωB97M-V in C-PCM": 61.4}, "range_over_the_methods_kJ_per_mol": 15.4, "that_range_as_percent_of_ωB97M-V's_barrier": 24, "by_ωB97M-V_it_runs": "from the separate reactants to saddle 1", "its_parts_by_ωB97M-V_kJ_per_mol": {"energy_in_a_vacuum": -460.0, "the_continuum": 460.3, "zero_point_energy": 12.4, "thermal_enthalpy": -2.3, "minus_T_times_entropy": 54.7}, "the_same_rise_by_the_structures'_B3LYP-D4_kJ_per_mol": 51.4}, "rates": [{"celsius": 25, "barrier_by_ωB97M-V_kJ_per_mol": 65.2, "log10_of_the_rate_per_second_with_1_mol_per_L_of_etchant_with_its_parts_together": {"ωB97M-V": 1.4, "PBE0-D3(BJ)": 2.7, "r²SCAN-D4": 4.1, "LC-ωPBE-D3(BJ)": 1.5, "CCSD(T)": 1.4, "ωB97M-V in C-PCM": 2.0}}, {"celsius": 80, "barrier_by_ωB97M-V_kJ_per_mol": 75.4, "log10_of_the_rate_per_second_with_1_mol_per_L_of_etchant_with_its_parts_together": {"ωB97M-V": 1.7, "PBE0-D3(BJ)": 2.8, "r²SCAN-D4": 4.0, "LC-ωPBE-D3(BJ)": 1.9, "CCSD(T)": 1.7, "ωB97M-V in C-PCM": 3.6}}], "net_reaction": {"about": "That bond's reaction with the neutral reagent, between separate molecules in the continuum with no explicit water, each at 1 mol/L but for water, which is pure. Against eight measured equilibria, ωB97M-V's net reactions are 28 kJ/mol (109%) too favourable for the four in which HF replaces a borate's OH, and 6 (47%) off on average for the rest. Against the NBS tables (Wagman et al., J. Phys. Chem. Ref. Data 11, Suppl. 2, 1982), ωB97M-V in SMD hydrates a lone HF 14 kJ/mol (43%) too weakly, and a water 4 kJ/mol (16%) too strongly, which by itself makes the side with HF too high.", "smiles": "F + [BH3-][SiH2]O >> O[SiH2]F + [BH4-]", "free_energy_at_25_C_kJ_per_mol": {"ωB97M-V": -135.4, "PBE0-D3(BJ)": -119.8, "r²SCAN-D4": -135.1, "LC-ωPBE-D3(BJ)": -126.3, "CCSD(T)": -134.0, "ωB97M-V in C-PCM": -132.2}, "energy_without_thermal_terms_by_ωB97M-V_kJ_per_mol": -133.1}, "other_saddles_or_held_points": {"about": "These are the structures' own B3LYP-D4 energies, with no thermal terms, above the reactants' complex. None is on the paths above.", "list": [{"between": ["an adduct", "an adduct"], "is_a_saddle": true, "energy_kJ_per_mol": -29.5, "changing_bonds_ang": ["O–H 1.18", "O–H 1.24"]}, {"between": ["the products' complex", "an adduct"], "is_a_saddle": true, "energy_kJ_per_mol": -27.5, "changing_bonds_ang": ["Si–B 2.52"]}, {"between": ["the products' complex", "an adduct"], "is_a_saddle": true, "energy_kJ_per_mol": -25.6, "changing_bonds_ang": ["Si–B 2.42"]}, {"between": ["intermediate 1", "an adduct"], "is_a_saddle": true, "energy_kJ_per_mol": 5.3, "changing_bonds_ang": ["Si–F 2.43", "O–H 1.17"]}, {"between": ["intermediate 1", "an adduct"], "is_a_saddle": true, "energy_kJ_per_mol": 16.6, "changing_bonds_ang": ["Si–F 2.26", "F–H 1.11", "O–H 1.24"]}]}, "starts_in_the_search": 8749, "series": ["SiH₂(OH) bound to a dopant, in which what changes is the group that leaves", "SiH₂(OH)–BH₃⁻ with each etchant"], "structures_ang": {"the separate cluster": ["B 1.036 -0.661 -0.185", "Si -0.645 0.398 -0.329", "O -1.423 0.702 1.164", "H 1.518 -0.784 -1.320", "H 0.787 -1.776 0.290", "H 1.832 -0.053 0.545", "H -1.763 -0.203 -1.136", "H -0.500 1.759 -0.964", "H -0.841 0.617 1.934"], "the reactants' complex": ["O -0.840 -0.190 1.602", "Si -0.816 1.588 1.562", "B 0.161 2.352 0.017", "F 2.627 -1.603 -0.097", "O -0.726 -1.032 -2.606", "O -2.012 -1.489 -0.229", "O 1.259 -1.481 2.206", "O 1.608 -0.051 -1.590", "H -1.325 -0.708 0.843", "H -2.284 1.846 1.662", "H -0.285 1.836 2.936", "H -0.367 1.963 -1.026", "H 1.345 2.005 0.081", "H 0.086 3.580 0.106", "H 1.825 -1.534 1.399", "H -0.633 -1.826 -3.158", "H 0.779 -0.423 -1.985", "H -1.160 -0.377 -3.177", "H -2.946 -1.241 -0.315", "H -1.604 -1.317 -1.114", "H 0.024 -0.703 1.856", "H 1.793 -1.020 2.872", "H 2.169 -0.923 -0.755", "H 1.321 0.747 -1.089"], "saddle 1": ["O -1.436 0.741 -0.569", "Si -1.723 0.285 1.035", "B -0.893 1.418 2.458", "F 1.486 0.241 1.274", "O 1.275 1.213 -1.106", "O 1.513 -2.146 0.214", "O 1.152 -1.171 -2.109", "O -1.386 -1.242 -2.417", "H -0.536 1.071 -0.783", "H -1.417 -1.175 1.138", "H -3.209 0.379 1.134", "H 0.334 1.332 2.853", "H -1.001 2.608 2.221", "H -1.400 1.061 3.510", "H 0.499 0.844 2.059", "H 1.283 -0.193 -1.865", "H 1.503 0.958 -0.169", "H 1.840 1.961 -1.355", "H 1.525 -1.283 0.712", "H 2.385 -2.547 0.358", "H 1.323 -1.661 -1.211", "H 0.144 -1.261 -2.309", "H -1.565 -0.495 -1.788", "H -1.696 -0.938 -3.285"], "intermediate 1": ["O -0.263 1.995 -0.526", "Si -0.445 1.585 1.058", "B -1.169 -0.377 1.804", "F 1.885 1.312 -1.682", "O 1.844 -1.006 -1.228", "O -0.621 -1.774 -1.619", "O 2.382 -1.310 1.346", "O -1.840 0.556 -2.332", "H 0.603 1.763 -0.994", "H 0.851 1.704 1.747", "H -1.565 2.403 1.539", "H -0.903 0.472 2.653", "H -0.456 -1.348 1.931", "H -2.362 -0.540 1.682", "H -0.789 0.035 0.645", "H 1.879 0.091 -1.454", "H 0.889 -1.322 -1.365", "H 2.055 -1.123 -0.252", "H -1.010 -2.067 -0.780", "H -1.131 -0.960 -1.871", "H 1.526 -1.371 1.804", "H 2.798 -0.513 1.713", "H -1.379 1.172 -1.718", "H -2.779 0.624 -2.099"], "saddle 2": ["O 0.094 0.133 -0.727", "Si 0.422 0.336 0.869", "B -0.087 -1.471 2.452", "F 1.134 2.465 0.365", "O 2.640 2.643 -1.445", "O 1.967 0.435 -2.692", "O -3.182 -1.912 0.757", "O -2.361 -0.477 -1.420", "H -0.851 -0.072 -1.013", "H -0.519 1.165 1.623", "H 1.852 0.209 1.139", "H -1.270 -1.543 2.745", "H 0.490 -0.590 3.068", "H 0.523 -2.524 2.420", "H -0.124 -1.180 1.191", "H 1.848 2.557 -0.454", "H 2.467 1.821 -2.004", "H 3.561 2.583 -1.140", "H 1.536 0.576 -3.550", "H 1.234 0.242 -2.057", "H -3.246 -2.864 0.580", "H -2.479 -1.834 1.429", "H -2.937 0.301 -1.483", "H -2.709 -0.999 -0.652"], "the products' complex": ["O 1.414 -1.099 -0.763", "Si 1.349 -1.044 -2.396", "B 1.175 1.934 0.333", "F -0.191 -0.768 -2.860", "O -0.355 -2.612 0.752", "O -1.957 -0.650 1.140", "O -1.694 0.884 -0.904", "O -0.700 0.820 2.832", "H -0.188 1.370 2.197", "H 1.695 -2.381 -2.901", "H 2.144 0.062 -2.956", "H 0.230 2.443 0.950", "H 1.476 0.860 0.874", "H 0.832 1.741 -0.841", "H 2.148 2.691 0.354", "H -0.728 -3.325 0.210", "H 1.394 -0.246 -0.255", "H 0.335 -2.187 0.191", "H -1.357 -1.472 0.985", "H -1.508 0.356 -1.699", "H -0.844 1.341 -0.718", "H -1.507 -0.092 1.875", "H -1.270 1.444 3.309", "H -1.893 -0.071 0.293"]}, "run_times": ["search by a learned potential (OrbMol-v2) plus a model of solvation (24 atoms): 588 s on 32 vCPUs (AMD EPYC).", "convergence of saddles, with the descents to their ends, by B3LYP-D4 in C-PCM water, in PySCF, 7 runs (24 atoms): 294 to 594 s each on 8 vCPUs (AMD EPYC, Intel Xeon).", "relaxation of the lowest candidates by B3LYP-D4 in C-PCM water, in PySCF, 6 runs (24 atoms): 52 to 310 s each on 8 vCPUs (AMD EPYC, Intel Xeon).", "vibrations by B3LYP-D4 in C-PCM water, in PySCF, 6 runs (24 atoms): 305 to 495 s each on 16 vCPUs (AMD EPYC, Intel Xeon).", "def2-TZVPD single points in PySCF, in four functionals in SMD water, and in ωB97M-V also in C-PCM and a vacuum, 12 runs (2 to 24 atoms): 11 to 556 s each on 4 vCPUs (AMD EPYC, Intel Xeon).", "search by a learned potential (OrbMol-v2) plus a model of solvation, 4 runs (2 to 9 atoms): 11 to 99 s each on 4 vCPUs (AMD EPYC, Intel Xeon).", "relaxation of the lowest candidates by B3LYP-D4 in C-PCM water, in PySCF, 5 runs (2 to 15 atoms): 12 to 165 s each on 4 vCPUs (AMD EPYC, Intel Xeon).", "vibrations by B3LYP-D4 in C-PCM water, in PySCF, 5 runs (2 to 15 atoms): 7 to 311 s each on 4 vCPUs (AMD EPYC).", "search by a learned potential (OrbMol-v2) plus a model of solvation (15 atoms): 392 s on 16 vCPUs (AMD EPYC)."]}